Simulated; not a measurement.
{"formula": "YCo", "space_group": "Cmcm", "property": "surface energy and work function", "of": {"face": "(1 1 0)", "termination": "Y, with Co at 1.15 Å beneath it as cut"}, "method": {"name": "r²SCAN on a slab", "program": "dft", "known_error": "In our r²SCAN tests on four faces of Fe and Ni, work functions were 0.25 to 1.0 eV too low, and Fe's mean surface energy matched measurement; other magnets' are untested."}, "notes": ["The slab was started in the crystal's magnetic order, and no other was tried at the face.", "The surface stress is rough: in our test on one face of a metal, it went from 0.8 to 1.9 N/m with the mesh and the thickness.", "The moments are sizes, for each element's outermost atoms, however deep those lie. Each is within a sphere whose radius is about 0.4 of its atom's shortest bond, so a change in that bond at the face changes the value by that alone.", "The cut breaks 27.3 Y–Co (2.89 to 2.98 Å) and 18.2 Y–Y (3.57 to 3.62 Å) bonds per nm², for the two new faces together.", "The slab is bare and stoichiometric. A learned potential (PET-OMat) chose its cut and starting positions, from which r²SCAN relaxed it. A reconstruction may have been missed, and no other thickness was tried.", "The remaining notes are on the crystal's structure and ground state.", "A real form can lie above another if it is made at high pressure or temperature. DFT can also misrank two forms, as r²SCAN puts rutile above anatase, and hcp Co above bcc.", "r²SCAN puts the magnetic metals Cr, Fe and Co too low in energy beside many of their compounds, so one that has been made can seem unstable, most of all where that element is among its competing phases.", "r²SCAN can give a metal moments that are too large, or that the real one lacks, and can choose the wrong order."], "caution": "The crystal's structure or ground state is in some doubt; see the notes after the results.", "values": {"surface_energy_J_per_m2": 1.5, "work_function_eV": 2.7, "tensile_surface_stress_averaged_over_directions_N_per_m": 1.7, "outer_atoms_move_out_from_slab_middle_A": {"Y": -0.19}, "moment_within_spheres_of_topmost_atoms_μB": {"Co": 1.59}, "their_moment_within_spheres_in_the_crystal_μB": {"Co": 1.48}}, "structure": {"cell": {"a": 4.108, "b": 10.452, "c": 3.894}, "sites": [["Y", "4c", 0, 0.1431, 0.25], ["Co", "4c", 0, 0.447, 0.25]], "relaxed_in": "r²SCAN", "starting_structure": "a calculated one from the Materials Project", "slab": {"atoms": 16, "thickness_A": 15.2, "surface_cell": {"a": 3.89, "b": 5.64, "gamma": 90.0}}}, "ground_state": {"method": "r²SCAN", "program": "dft", "energy_above_hull_meV_per_atom": 17, "magnetic_order": "antiferromagnetic"}, "notes_on_the_results": {"notes": ["The remaining notes are on the crystal's structure and ground state.", "The crystal lies 17 meV per atom above another structure of this formula, one from the Materials Project in space group R-3m.", "In its magnetic order, a distortion strains the crystal by up to 0.6%, which is averaged out in the structure that is given."]}, "run_times": {"this_property": ["The learned potential PET-OMat, first guess at the structure, which DFT may not use (8 atoms): 11 s on 4 vCPUs (AMD EPYC).", "The learned potential PET-OMat, screening and relaxations of candidate slabs, 3 runs (at most 96 atoms): from 25 s (1 face) to 2.0 min (13 faces) on 16 vCPUs, summing to 3.0 min.", "r²SCAN relaxation in a fixed cell, 3 runs (spin-polarised, cell with vacuum): from 42 s (24 atoms, 50 k-points, 4 steps) to 73 s (16 atoms, 70 k-points, 5 steps) on 16 vCPUs (AMD EPYC), summing to 2.9 min.", "r²SCAN single point, 6 runs (spin-polarised): from 35 s (8 atoms, 1,274 k-points) to 98 s (24 atoms, 98 k-points, cell with vacuum) on 16 vCPUs (AMD EPYC), summing to 6.5 min.", "Together these used 3.3 vCPU-hours.", "These runs were for 3 cuts of its faces together."]}}